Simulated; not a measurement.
{"material": "amorphous SiO₂/largely crystalline HfO₂ with an oxide layer of 75% Yb and 25% Ba", "family": "dipole layers between amorphous silica and largely crystalline hafnia", "design": {"dopant": "Ba", "codopant": "Yb", "share": 75}, "added_cations_1e14_per_cm2": {"Ba": 1.81, "Yb": 5.44}, "method": "Learned potentials made this structure. NEP89 quenched the two films, and PET-MAD relaxed them, and then, with every mass set to 25 u, melted the middle of the stack at 5000 K, held it at 3200 K for 4.5 ps, cooled it to 1400 K in 9 ps and then to 100 K, and relaxed it. r²SCAN in VASP at 420 eV (PAW, Γ point, dipole correction) then relaxed it for up to 12 steps, towards 0.12 eV/Å. Atoms tagged 0 stayed where the potentials put them, and those tagged 2 moved as one body. A threshold shift is the vacuum step of a blank, which is the same stack with a layer of HfO₂, less this stack's. The learned potential is poor for open 4f shells, so it melted Lu in place of Yb, and only the DFT relaxation tells the two apart. There Yb is trivalent, with its 4f electrons held in the core, so their levels are left out of the gap. Our DFT code has no PAW file of Eu, Gd or Yb with 4f in the core, so VASP calculated these cells. The undoped ones are our DFT code's.", "check_against_measurements": "This method missed its check: for six elements, differences between mean shifts were 0.32 V off, where 0.25 was allowed and predicting no change gives 0.44. That supports a large change's direction, and not its size. The other quantities are unchecked. No measured shift was compared for Ba. No measured shift was compared for Yb.", "limits": "There is no silicon channel, gate metal or fixed charge, and the layer was put at the interface by hand. The potentials have no explicit long-range electrostatics. PET-MAD's energies favour large dipoles more than r²SCAN's do, so it probably exaggerates differences between layers. The slab's free faces can set its gap. The melt's height is fixed by an assumed volume for each oxide, which the added thickness mostly repeats.", "note": "This is one small glass. Its step scatters from glass to glass by 0.6 to 1.2 V, depending on the layer, so only the mean of many is a prediction. A state's shares are of its weight inside VASP's PAW spheres, and another division would give other shares.", "zero_of_the_shifts": "The blank only adds HfO₂ to HfO₂, which should shift nothing, yet its vacuum step lies 0.26 ± 0.05 V from that of the stack with no layer, for an unknown cause. So the zero of these shifts is unsure by about that much, and those from the blank were mostly more negative than the measured ones.", "threshold_shift_of_all_cells_V": {"mean": -0.688, "standard_error": 0.084, "cells": 128, "mean_from_the_stack_with_no_layer": -0.423}, "r2SCAN": {"vacuum_step_hafnia_less_silica_eV": -0.061, "slab_gap_eV": 3.734, "highest_filled_state_shares": {"O": 0.94, "Si": 0.0, "Hf": 0.06, "Ba": 0.0, "Yb": 0.0}, "lowest_empty_state_shares": {"O": 0.3, "Si": 0.09, "Hf": 0.16, "Ba": 0.03, "Yb": 0.43}, "threshold_shift_V": -1.583, "largest_force_left_eV_per_angstrom": 0.227, "dopants": {"Ba": {"effective_coordination_number": 7.02, "oxygen_bond_angstrom": 2.842, "share_of_its_oxygens_on_Si": 0.73, "share_of_its_oxygens_on_Hf": 0.6}, "Yb": {"effective_coordination_number": 5.01, "oxygen_bond_angstrom": 2.18, "share_of_its_oxygens_on_Si": 0.37, "share_of_its_oxygens_on_Hf": 0.74}}, "Si_O_Si_bridges": 40, "oxygens_on_one_Si": 16, "O_O_bonds": 0}, "structure_from_the_learned_potentials": {"cell_angstrom": [10.5, 10.5, 29.0], "elements": "O O O O O O Si Si Si O O O Si O Si Si Si Si O O O O O Si O O O Si O O Si O O O Si O O O Si O O Si O O O O O Si Si O Si O O O O O Si O O Si O Si O Si Si Si O O Si O O O O Hf Hf O Hf Hf O O Hf O O O Hf O O O O O O O Hf O Hf O O O O O Hf Hf O O O Hf Hf Hf O Hf O Hf O O O Hf O Hf O O O O O Hf O O O O O Hf O O Hf O Hf O O O Hf O O Hf Hf O O O Ba Yb O O Yb Ba O O Yb O O O Yb Yb Yb O O", "tags": "1100110000001101000110000111010110110110110000010000101110000101010101111222211212222121212221212122212221121111211212122121111222121111111122121111111111111111111", "positions_angstrom": [[7.011, 3.877, 17.835], [3.771, 7.994, 10.141], [2.245, 6.961, 5.922], [9.739, 0.756, 5.135], [1.62, 1.112, 10.985], [7.382, 10.108, 9.854], [4.377, 3.445, 6.703], [8.325, 4.834, 6.483], [2.793, 5.748, 6.85], [3.972, 4.904, 6.071], [1.731, 2.239, 8.773], [9.006, 8.667, 5.463], [4.504, 8.824, 11.315], [9.045, 2.529, 16.053], [6.05, 4.673, 8.711], [8.006, 0.452, 11.161], [5.438, 9.182, 6.539], [8.047, 7.608, 6.26], [8.058, 1.578, 6.906], [3.034, 3.115, 11.152], [3.592, 5.554, 10.853], [2.16, 9.079, 7.672], [0.265, 2.458, 6.712], [9.608, 6.411, 8.494], [4.755, 3.789, 8.263], [6.916, 3.84, 9.787], [1.425, 8.554, 14.568], [0.467, 0.036, 11.012], [3.973, 8.956, 5.864], [7.088, 1.756, 11.39], [6.451, 1.424, 6.783], [5.852, 8.003, 11.745], [3.461, 4.728, 13.441], [10.213, 9.863, 7.342], [6.811, 3.366, 11.34], [0.49, 3.619, 10.728], [1.187, 9.284, 5.265], [5.615, 6.107, 9.333], [3.79, 4.315, 11.913], [9.506, 5.06, 7.596], [9.204, 6.312, 10.059], [9.671, 1.88, 17.452], [5.422, 9.258, 8.182], [1.712, 4.614, 7.322], [3.032, 2.526, 6.589], [6.487, 8.022, 6.133], [5.645, 2.652, 6.071], [4.037, 6.505, 9.624], [9.346, 2.083, 6.046], [3.34, 6.514, 8.162], [2.411, 8.58, 6.136], [6.914, 4.845, 7.33], [8.102, 9.786, 12.266], [8.411, 7.38, 7.869], [0.493, 9.44, 9.819], [9.559, 0.858, 10.921], [1.684, 2.622, 10.385], [0.404, 7.352, 8.265], [8.251, 6.157, 5.546], [1.647, 2.975, 7.344], [6.047, 0.08, 5.98], [1.812, 8.622, 12.96], [5.942, 1.275, 8.316], [5.416, 7.8, 16.272], [10.173, 9.781, 5.721], [5.855, 10.41, 9.234], [8.738, 3.546, 5.562], [4.908, 10.255, 10.562], [0.667, 8.96, 8.286], [6.571, 6.703, 16.622], [0.692, 9.737, 12.419], [3.353, 9.008, 12.501], [3.486, 0.667, 15.31], [2.076, 4.455, 22.333], [9.073, 4.449, 22.339], [0.324, 0.314, 22.041], [0.329, 7.038, 23.434], [3.492, 4.694, 15.598], [5.221, 7.187, 19.249], [7.327, 5.564, 22.054], [0.08, 6.716, 14.119], [7.327, 0.315, 22.048], [5.578, 5.895, 23.865], [0.308, 3.035, 21.85], [3.825, 1.786, 23.434], [6.743, 1.007, 14.632], [2.074, 0.646, 23.851], [8.395, 1.451, 18.42], [5.572, 3.083, 23.818], [10.134, 6.671, 19.581], [2.084, 8.338, 23.797], [3.843, 8.288, 21.846], [0.32, 1.787, 23.433], [5.816, 1.171, 17.012], [3.834, 7.041, 23.433], [6.028, 1.652, 19.693], [9.079, 8.336, 23.811], [5.689, 4.373, 20.072], [2.08, 5.899, 23.857], [2.067, 3.085, 23.8], [5.579, 9.7, 22.329], [0.164, 4.76, 19.311], [9.075, 0.64, 23.859], [3.828, 0.315, 22.039], [5.584, 8.337, 23.809], [7.149, 7.989, 19.826], [5.779, 5.498, 18.234], [5.578, 4.45, 22.342], [9.054, 9.243, 20.236], [3.638, 8.7, 19.225], [7.715, 8.909, 18.105], [6.622, 0.183, 18.517], [5.57, 0.64, 23.857], [2.743, 9.62, 17.544], [5.7, 9.549, 20.001], [7.323, 1.787, 23.441], [4.033, 6.93, 16.132], [9.074, 9.7, 22.332], [0.227, 0.762, 16.901], [9.082, 5.893, 23.863], [3.833, 3.036, 21.852], [7.663, 6.32, 18.923], [3.831, 5.562, 22.049], [5.281, 10.49, 15.437], [8.932, 6.928, 12.705], [1.968, 4.397, 20.114], [2.077, 9.527, 20.225], [9.066, 3.084, 23.817], [7.321, 3.033, 21.856], [2.077, 9.704, 22.326], [2.231, 3.155, 15.956], [0.325, 5.561, 22.048], [8.964, 7.122, 17.447], [0.007, 8.408, 17.654], [7.312, 3.126, 19.689], [9.036, 4.108, 20.212], [9.237, 7.446, 15.454], [2.32, 7.347, 18.775], [2.31, 1.037, 16.903], [5.428, 4.18, 15.304], [0.323, 8.286, 21.848], [7.331, 7.04, 23.44], [0.364, 8.475, 19.695], [7.333, 8.285, 21.851], [5.384, 3.869, 11.937], [1.265, 7.163, 12.506], [6.444, 6.011, 13.727], [1.929, 7.792, 16.676], [4.058, 4.596, 17.7], [1.569, 5.874, 15.525], [3.708, 3.308, 19.561], [9.091, 10.077, 14.696], [10.236, 4.79, 13.886], [0.102, 3.043, 18.084], [9.756, 4.947, 11.709], [5.244, 9.144, 17.228], [10.058, 5.427, 17.353], [3.069, 1.702, 18.492], [6.829, 2.754, 15.96], [7.925, 7.945, 11.174], [0.283, 4.059, 15.872], [5.788, 8.553, 14.867], [7.898, 4.149, 12.213]]}, "structure_after_r2SCAN": {"cell_angstrom": [10.5, 10.5, 29.0], "elements": "O O O O O O Si Si Si O O O Si O Si Si Si Si O O O O O Si O O O Si O O Si O O O Si O O O Si O O Si O O O O O Si Si O Si O O O O O Si O O Si O Si O Si Si Si O O Si O O O O Hf Hf O Hf Hf O O Hf O O O Hf O O O O O O O Hf O Hf O O O O O Hf Hf O O O Hf Hf Hf O Hf O Hf O O O Hf O Hf O O O O O Hf O O O O O Hf O O Hf O Hf O O O Hf O O Hf Hf O O O Ba Yb O O Yb Ba O O Yb O O O Yb Yb Yb O O", "tags": "1100110000001101000110000111010110110110110000010000101110000101010101111222211212222121212221212122212221121111211212122121111222121111111122121111111111111111111", "positions_angstrom": [[7.054, 3.916, 17.56], [3.766, 8.018, 10.108], [2.245, 6.961, 5.922], [9.739, 0.756, 5.135], [1.586, 1.124, 10.981], [7.382, 10.082, 9.808], [4.377, 3.445, 6.703], [8.325, 4.834, 6.483], [2.793, 5.748, 6.85], [3.972, 4.904, 6.071], [1.731, 2.239, 8.773], [9.006, 8.667, 5.463], [4.499, 8.852, 11.28], [9.112, 2.528, 15.833], [6.05, 4.673, 8.711], [7.991, 0.437, 11.118], [5.438, 9.182, 6.539], [8.047, 7.608, 6.26], [8.058, 1.578, 6.906], [3.016, 3.111, 11.118], [3.576, 5.548, 10.782], [2.16, 9.079, 7.672], [0.265, 2.458, 6.712], [9.608, 6.411, 8.494], [4.755, 3.789, 8.263], [6.953, 3.853, 9.767], [1.414, 8.568, 14.476], [0.426, 0.057, 10.984], [3.973, 8.956, 5.864], [7.028, 1.715, 11.296], [6.451, 1.424, 6.783], [5.852, 8.028, 11.669], [3.456, 4.775, 13.342], [10.213, 9.863, 7.342], [6.786, 3.326, 11.305], [0.472, 3.628, 10.669], [1.187, 9.284, 5.265], [5.628, 6.117, 9.32], [3.78, 4.321, 11.842], [9.506, 5.06, 7.596], [9.186, 6.287, 10.032], [9.728, 1.895, 17.249], [5.422, 9.258, 8.182], [1.712, 4.614, 7.322], [3.032, 2.526, 6.589], [6.487, 8.022, 6.133], [5.645, 2.652, 6.071], [4.049, 6.53, 9.606], [9.346, 2.083, 6.046], [3.34, 6.514, 8.162], [2.411, 8.58, 6.136], [6.914, 4.845, 7.33], [8.142, 9.76, 12.2], [8.411, 7.38, 7.869], [0.476, 9.446, 9.807], [9.527, 0.884, 10.847], [1.669, 2.623, 10.372], [0.404, 7.352, 8.265], [8.251, 6.157, 5.546], [1.647, 2.975, 7.344], [6.047, 0.08, 5.98], [1.801, 8.657, 12.882], [5.942, 1.275, 8.316], [5.433, 7.874, 16.049], [10.173, 9.781, 5.721], [5.854, 10.412, 9.228], [8.738, 3.546, 5.562], [4.899, 10.29, 10.544], [0.667, 8.96, 8.286], [6.586, 6.757, 16.363], [0.651, 9.764, 12.387], [3.337, 9.057, 12.442], [3.54, 0.678, 15.07], [2.101, 4.505, 22.017], [9.098, 4.499, 22.023], [0.349, 0.364, 21.725], [0.354, 7.089, 23.118], [3.517, 4.712, 15.461], [5.258, 7.223, 18.964], [7.352, 5.614, 21.738], [0.115, 6.703, 13.987], [7.352, 0.365, 21.732], [5.603, 5.945, 23.549], [0.333, 3.085, 21.534], [3.85, 1.836, 23.118], [6.785, 1.068, 14.319], [2.099, 0.696, 23.535], [8.434, 1.465, 18.183], [5.598, 3.133, 23.502], [10.15, 6.723, 19.275], [2.109, 8.389, 23.481], [3.868, 8.338, 21.529], [0.345, 1.837, 23.117], [5.932, 1.203, 16.701], [3.859, 7.091, 23.117], [6.029, 1.703, 19.376], [9.105, 8.386, 23.495], [5.738, 4.416, 19.781], [2.105, 5.949, 23.541], [2.093, 3.135, 23.484], [5.604, 9.75, 22.013], [0.197, 4.798, 19.08], [9.101, 0.691, 23.543], [3.854, 0.365, 21.723], [5.609, 8.387, 23.493], [7.158, 8.034, 19.538], [5.833, 5.538, 17.963], [5.604, 4.5, 22.026], [9.077, 9.295, 19.936], [3.665, 8.722, 19.045], [7.748, 8.946, 17.83], [6.645, 0.222, 18.242], [5.596, 0.69, 23.54], [2.797, 9.609, 17.32], [5.717, 9.587, 19.728], [7.348, 1.837, 23.125], [4.057, 6.985, 15.931], [9.1, 9.75, 22.016], [0.295, 0.787, 16.689], [9.107, 5.943, 23.547], [3.858, 3.086, 21.536], [7.684, 6.365, 18.657], [3.856, 5.613, 21.733], [5.349, 10.543, 15.142], [8.946, 6.874, 12.594], [2.012, 4.424, 19.828], [2.081, 9.605, 19.938], [9.092, 3.134, 23.5], [7.346, 3.084, 21.54], [2.102, 9.754, 22.009], [2.293, 3.155, 15.762], [0.35, 5.611, 21.732], [9.03, 7.138, 17.254], [0.045, 8.456, 17.392], [7.343, 3.15, 19.402], [9.039, 4.175, 19.917], [9.263, 7.441, 15.26], [2.342, 7.377, 18.605], [2.386, 1.009, 16.659], [5.457, 4.22, 15.124], [0.348, 8.336, 21.532], [7.356, 7.09, 23.124], [0.386, 8.532, 19.432], [7.358, 8.335, 21.534], [5.358, 3.852, 11.839], [1.272, 7.207, 12.383], [6.448, 6.067, 13.636], [1.975, 7.78, 16.517], [4.089, 4.635, 17.485], [1.612, 5.867, 15.352], [3.766, 3.321, 19.287], [9.202, 10.09, 14.65], [10.272, 4.775, 13.744], [0.142, 3.071, 17.879], [9.691, 4.894, 11.665], [5.308, 9.237, 16.969], [10.102, 5.44, 17.122], [3.182, 1.705, 18.2], [6.908, 2.784, 15.683], [7.936, 7.937, 11.11], [0.352, 4.037, 15.695], [5.789, 8.595, 14.618], [7.868, 4.055, 12.228]]}, "run_times": ["melt and quench of 2 cells with the learned potential PET-MAD, 64 runs (163 atoms): 3,443 to 9,035 s each on 4 vCPUs (AMD EPYC, Intel Xeon).", "r²SCAN relaxation in VASP, 128 runs (163 atoms): 1,469 to 5,126 s each on 16 vCPUs (AMD EPYC, Intel Xeon).", "HSE06 single point in VASP, 4 runs (163 atoms): 1,320 to 2,649 s each on 16 vCPUs (AMD EPYC, Intel Xeon)."]}